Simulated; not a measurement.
{"formula": "Rh7Sn3", "space_group": "C2/m", "property": "orbital make-up of the electronic states", "method": {"name": "r²SCAN, with Löwdin's projections of the states", "program": "our DFT code", "known_error": "In our tests on 61 crystals, our DFT code and VASP agreed within 0.05 eV on a centre and 1 point on a share nine times in ten, but another choice of orbitals often changes a share by 10 to 60% of itself, and typically moves a centre by 0.1 eV, or by 0.3 for an early metal's d and 0.7 for a metal's p."}, "notes": ["Our DFT code projects the states on free atoms' orbitals, made orthogonal by Löwdin's method, and our own script averages over energy, so counts and shares are approximate.", "A shell's centre is the mean energy of the middle 80% of its filled states, over all its element's atoms, and its marks are the means around their 10% and 90% points. Its count includes its share of the bonds, so a formally empty shell has one too.", "Energies are from the Fermi level, and states are counted down to −12 eV, or −17 for Sn 5s and Sn 5p. A shell may have gaps between its marks, so its centre is a mean and needn't be a level. Weight in a distant band can pull a mark far out, and the centre too.", "Densities of states are of both spins, and are converged to about 5%, except beside narrow peaks and in dips. Those at the Fermi level are averaged over about 0.1 eV, so beside a steep edge they take in its tail.", "The rest of the states lies in shells that aren't named, such as most elements' outer s, or in no orbital, as between the atoms. Most metals' empty p shells aren't projected on, so their neighbours' counts and shares take in part of that weight.", "These states are calculated without spin–orbit coupling, which would split Sn 5p."], "values": {"filled_shells": {"Rh 4d": {"electrons_per_atom": 8.4, "centre_eV": -2.5, "lower_mark_eV": -4.7, "upper_mark_eV": -0.7}, "Sn 5s": {"electrons_per_atom": 1.3, "centre_eV": -8.4, "lower_mark_eV": -10.1, "upper_mark_eV": -2.7}, "Sn 5p": {"electrons_per_atom": 2.5, "centre_eV": -4.31, "lower_mark_eV": -6.5, "upper_mark_eV": -1.6}}, "states_at_the_fermi_level_per_eV_per_atom": 0.57, "mean_states_per_eV_per_atom_in_ranges_from_the_fermi_level": {"−1.5 to 0 eV": 1.37, "−0.3 to 0 eV": 0.65, "0 to 0.3 eV": 0.62, "0 to 1.5 eV": 0.51}, "shares_at_the_fermi_level_percent": {"Rh 4d": 87, "Sn 5p": 5, "Sn 5s": 3, "the rest": 5}, "states_at_the_fermi_level_per_eV_per_atom_of_its_element": {"Rh 4d": 0.7, "Sn 5s": 0.054, "Sn 5p": 0.1}}, "structure": {"cell": {"a": 14.252, "b": 4.043, "c": 5.57, "beta": 105.65}, "sites": [["Rh", "2a", 0, 0, 0], ["Rh", "4i", 0.2036, 0, 0.6193], ["Rh", "4i", 0.3939, 0, 0.1813], ["Rh", "4i", 0.4043, 0, 0.6814], ["Sn", "2c", 0, 0, 0.5], ["Sn", "4i", 0.1915, 0, 0.1293]], "relaxed_in": "r²SCAN", "starting_structure": "a calculated one from the Alexandria database"}, "ground_state": {"method": "r²SCAN", "program": "our DFT code", "energy_above_hull_meV_per_atom": 30, "magnetic_order": "none"}, "notes_on_the_results": {"notes": ["Within 1.5 eV of the Fermi level the density of states, per eV and atom and averaged over about 0.1 eV, is highest (1.81) at −1.20 eV. Within 1.5 eV of the Fermi level it is lowest (0.33) at +1.05 eV."]}, "run_times": {"this_property": ["Our DFT code, r²SCAN single point with density of states (10 atoms, 567 k-points, 3,468-point k-mesh for the density of states): 64 s on 16 vCPUs (AMD EPYC)."]}}